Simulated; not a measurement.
{"formula": "MgHfWO6", "space_group": "P4_2nm", "property": "electronic permittivity and Born charges", "method": {"name": "HSE06 perturbation theory, with the ions held, on the structure from r²SCAN", "program": "dft", "known_error": "In our tests of HSE06 on 19 crystals without moments, the electronic permittivity was typically 2% from the measured one, and at worst 35% too low."}, "notes": ["The indices and the reflectance, at normal incidence, hold well below the gap and above the vibrations, and the polarisability is by Clausius and Mossotti's relation. A single permittivity is a mean over directions, and the single index and the reflectance follow from the mean electronic permittivity. The principal indices are listed lowest first, and the birefringence is their spread.", "Tensors have x along a and y in the plane of a and b, and a Born tensor is that of the atom at its site's listed position, with a row for each direction of the field. An element's sites are numbered in the structure's order.", "The structure's stability wasn't tested in HSE06.", "The values leave out spin–orbit coupling.", "The remaining notes are on the crystal's structure and ground state.", "The gap in r²SCAN is typically 20 to 30% too narrow, by our tests."], "structure": {"cell": {"a": 4.739, "c": 9.233}, "sites": [["Mg", "2a", 0, 0, 0], ["Hf", "2a", 0, 0, 0.3316], ["W", "2a", 0, 0, 0.6671], ["O", "4c", 0.1904, 0.1904, 0.5132], ["O", "4c", 0.1922, 0.1922, 0.8213], ["O", "4c", 0.2121, 0.2121, 0.17]], "relaxed_in": "r²SCAN", "starting_structure": "a calculated one from the Alexandria database"}, "values": {"electronic_permittivity": 4.41, "refractive_index": 2.1, "principal_refractive_indices": [2.075, 2.075, 2.149], "birefringence": 0.074, "reflectance_below_the_gap": 0.126, "electronic_polarisability_Å3_per_formula_unit": 13.2, "electronic_permittivity_tensor": [[4.3, 0, 0], [0, 4.3, 0], [0, 0, 4.62]], "born_charges_e": [{"site": "Mg", "mean": 2.43, "tensor": [[2.36, -0.23, 0], [-0.23, 2.36, 0], [0, 0, 2.56]]}, {"site": "Hf", "mean": 5.83, "tensor": [[5.63, -0.63, 0], [-0.63, 5.63, 0], [0, 0, 6.25]]}, {"site": "W", "mean": 7.79, "tensor": [[7.53, -0.72, 0], [-0.72, 7.53, 0], [0, 0, 8.32]]}, {"site": "O1", "mean": -2.51, "tensor": [[-1.85, -0.6, 0.44], [-0.6, -1.85, 0.44], [0.43, 0.43, -3.83]]}, {"site": "O2", "mean": -2.77, "tensor": [[-2.78, -1.44, -1.11], [-1.44, -2.78, -1.11], [-0.87, -0.87, -2.74]]}, {"site": "O3", "mean": -2.75, "tensor": [[-3.12, -1.82, 0.63], [-1.82, -3.12, 0.63], [0.63, 0.63, -1.99]]}]}, "ground_state": {"method": "r²SCAN", "program": "dft", "energy_above_hull_meV_per_atom": 66, "magnetic_order": "none"}, "run_times": {"this_property": ["HSE06 single point (18 atoms, 32 k-points): 26 s on 16 vCPUs (AMD EPYC).", "HSE06 DFPT permittivity and Born charges with their ground state (18 atoms, 32 k-points, further k-points of its own for the field's response): 85 s on 16 vCPUs (AMD EPYC).", "Together these used 30 vCPU-minutes."]}}